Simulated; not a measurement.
{"formula": "SrNi3(CO3)4", "space_group": "R32", "property": "band gap", "method": {"name": "HSE06, without phonons or spin–orbit coupling", "program": "dft", "known_error": "In our tests on 44 magnetic insulators of 3d metals, HSE06 missed the measured gap, mostly an edge of absorption, by 0.7 eV on average, and was usually too wide."}, "notes": ["The least direct gap is taken within one spin.", "Excitations within a partly filled d shell can absorb light far below this gap.", "Coordinates of k are in the reciprocal axes of the conventional cell.", "The remaining notes are on the crystal's structure and ground state.", "r²SCAN+U can choose the wrong magnetic order, or give one to a crystal that really has none."], "caution": "The crystal's structure or ground state is in some doubt; see the notes after the results.", "structure": {"cell": {"a": 9.537, "c": 7.835}, "sites": [["Sr", "3a", 0, 0, 0], ["Ni", "9d", 0.5462, 0, 0], ["C", "3b", 0, 0, 0.5], ["C", "9e", 0.4515, 0, 0.5], ["O", "9e", 0.588, 0, 0.5], ["O", "9e", 0.8648, 0, 0.5], ["O", "18f", 0.0123, 0.2118, 0.1899]], "relaxed_in": "r²SCAN+U (U = 2.4 eV on Ni)", "starting_structure": "a calculated one from the Alexandria database"}, "values": {"band_gap_eV": 5.01, "gap_type": "between opposite spins", "valence_top_at": "zone-boundary point k = (0.5, 0.5, 0)", "conduction_bottom_at": "zone-boundary point k = (0, 1, 0.5)", "least_direct_gap_eV": 5.2, "least_direct_gap_at": "zone-boundary point k = (0.5, 0.5, 0)", "sizes_of_the_largest_moments_within_atomic_spheres_μB": {"Ni": 1.74}}, "ground_state": {"method": "r²SCAN+U", "program": "dft", "energy_above_hull_meV_per_atom": 37, "band_gap_eV": 3.7, "magnetic_order": "ferrimagnetic", "kind_of_order_is_decided_in_this_method": false}, "notes_on_the_results": {"notes": ["The valence top is in the majority spin, and the conduction bottom in the other.", "The remaining notes are on the crystal's structure and ground state.", "The magnetic order is undecided, since the lowest states are too close to rank with confidence.", "The gap depends on the order: in r²SCAN+U and on the same k-points, another state, with opposed spins and no net moment, has a gap that is 0.06 eV wider."]}, "run_times": {"this_property": ["HSE06 single point with band energies (20 atoms, 3×3×3 k-mesh, bands at 6 k-points, spin-polarised): 64 s on 16 vCPUs (AMD EPYC)."]}}